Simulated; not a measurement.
{"formula": "TiB2", "space_group": "P6/mmm", "property": "electric field gradients and quadrupole couplings", "method": {"name": "r²SCAN", "program": "dft", "known_error": "In our tests on 74 crystals, 83 quadrupole couplings of various elements lay typically 10% from the measured ones, and within 25% four times in five, though small ones can be far off."}, "notes": ["The gradients are for atoms at rest. Vzz is the tensor's principal value of largest size. A coupling is the size of eQVzz/h, for the isotope's tabulated quadrupole moment Q (Stone, IAEA, INDC(NDS)-0833, 2021)."], "caution": "Some of these results are doubtful; see the notes after them.", "values": {"sites": {"Ti": {"Vzz_1e21_V_per_m2": 2.01, "asymmetry": 0.0, "isotope": "49Ti", "quadrupole_coupling_size_MHz": 12.0, "highest_NQR_line_MHz": 2.57}, "B": {"Vzz_1e21_V_per_m2": 0.29, "asymmetry": 0.0, "Vzz_axis": "along c", "isotope": "11B", "quadrupole_coupling_size_MHz": 0.286, "highest_NQR_line_MHz": 0.143}}}, "structure": {"cell": {"a": 3.025, "c": 3.222}, "sites": [["Ti", "1a", 0, 0, 0], ["B", "2d", "1/3", "2/3", 0.5]], "relaxed_in": "r²SCAN", "starting_structure": "a measured one from the Crystallography Open Database"}, "measured": ["The measured quadrupole coupling of its B atoms is 0.33 MHz, for ¹¹B, at room temperature, by nuclear magnetic resonance, on a powder (Bastow et al., Solid State Nuclear Magnetic Resonance, 2026).", "The measured quadrupole coupling of its Ti atoms is 12.34 MHz, for ⁴⁹Ti, at room temperature, by nuclear magnetic resonance (Bastow, Zeitschrift für Naturforschung A, 2000)."], "ground_state": {"method": "r²SCAN", "program": "dft", "energy_above_hull_meV_per_atom": 0, "magnetic_order": "none"}, "notes_on_the_results": {"notes": ["By Löwdin's projections, B's p orbital along the axis of Vzz holds 0.93 electrons, and the two across it 0.87 each on average. These counts move charge from anions to cations, so they compare only between sites with like neighbours, and to about 0.03 electron. So small an imbalance says little about the gradient.", "At Ti, a coarser mesh of k-points may change the gradient by up to a quarter, or by 0.04 × 10²¹ V/m² where it is small."]}, "run_times": {"this_property": ["r²SCAN single point with electric field gradients (3 atoms, 47,915 k-points): 3 s on 16 vCPUs (AMD EPYC).", "r²SCAN single point with electric field gradients (3 atoms, 18,225 k-points): 4 s on 4 vCPUs (AMD EPYC).", "r²SCAN single point (3 atoms, 10,164 k-points): 4 s on 4 vCPUs (AMD EPYC).", "Together these used 80 vCPU-seconds."]}}